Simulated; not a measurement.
{"property": "hyperfine couplings of a paramagnetic defect, as ESR and ENDOR would see them", "host": "hafnon, HfSiO₄", "formula": "HfSiO4", "defect": "F on a site of O next to Y on a site of Hf", "symbol": "F_O–Y_Hf", "charge": 1, "spin_S": "1/2", "method": "Every coupling is calculated by DFT, and not measured, in the plane-wave PAW program VASP 6.6.1 (a patched build), with the tensors as in Szász, Hornos, Marsman and Gali (Phys. Rev. B 88, 075202). Each is under its method's name: the screened hybrid HSE06; DD-PBE0, an unscreened hybrid with a share of 1/ε∞ = 0.269 of exact exchange (with ε∞ from r²SCAN in our DFT code); the meta-GGA r²SCAN; or the GGA PBEsol. With less exact exchange a trapped carrier tends to spread further. The cell has 180 sites, on r²SCAN's lattice from our DFT code, with the Γ point alone, a cutoff of 400 eV and the PAW files F, Hf_sv, O, Si_GW and Y_sv. The starting structure and the spin came from an earlier search over sites, shapes and spins, in r²SCAN and HSE06 in our DFT code. HSE06 relaxed it at that spin, aiming at forces under 0.05 eV/Å. Each method was then made self-consistent at that one structure and spin, from HSE06's orbitals. The contact term includes VASP's perturbative term for the core's polarisation at F and O, which VASP finds with a GGA's potential in every method. It leaves out the frozen core's polarisation at Hf, Si and Y. No quadrupole coupling is given for Hf, as the field gradient there depends too much on the PAW file or on spin–orbit coupling. The calculation is scalar-relativistic, with no spin–orbit coupling, and so has no g shift and no orbital term. It has no vibrations either. Nuclear spins, moments and abundances are from EasySpin's table, after Stone (IAEA INDC(NDS)-0658 and 0650).", "lab_check": "For nuclei other than transition-metal guests' own, the method passed its check against 73 measured couplings of 45 centres: HSE06's median error in a coupling's size was 7%, with 65 within 30%. DD-PBE0's was 7%, r²SCAN's 10% and PBEsol's 19%. HSE06's median error in 16 measured quadrupole couplings' sizes was 8%, and 58 of 71 centres had the point group of their source's model. Signs weren't checked, and many of the measured values were read from abstracts or from others' tables. Another 8 measured centres have no finished calculation.", "known_error": "In tests in HSE06 on a few centres, the largest coupling of the atom with the most spin changed by up to 7% in a cell twice as large (5 centres, in SiC, AlN, Si₃N₄ and HfO₂), by up to 3% with a higher cutoff and finer grids (9 centres), and by under 1% when relaxed further (10). In the first two of those tests, weaker couplings changed by up to 11% and 6%. All of those were at the Γ point. For five more centres in smaller cells of InGaZnO₄, In₂O₃ and ZnO, three of them at a mean-value point, the higher cutoff and finer grids changed none by over 4%. In narrower gaps the spin reaches further, and the errors are larger: for Se⁺ in Si, in PBEsol, 512 sites on a mesh changed the nearest Si's coupling by about 20%, and a weaker one by over a factor of two. Each PAW file was tested on a few small radicals or free ions, against all-electron X2C in PySCF in the same functional, with the coupling's operator by our own code. Each isotope below has VASP's error in a for the worst test with s-like spin, and for the worst with pure p or d spin, whose a comes from polarisation alone, where there was such a test. Those errors are percentages of the all-electron HSE06 value, and a positive one lies on the side away from zero. With p or d spin, much of r²SCAN's and PBEsol's difference from HSE06 in a is this error in the core's treatment, so b and the atoms' spins compare the functionals more fairly. The field gradients weren't tested in that way. Quadrupole couplings of B, Zn, Ga, Ge and In may be somewhat off. Searching 61 defects again, with three times the random moves, found a lower state at 7 of their 183 stable charges (4%).", "definitions": "Couplings are for H = S·A·I, with the state's whole spin S, and include the sign of the isotope's magnetic moment. The isotropic part a is the contact term. The axial part b is half of the dipolar principal value of largest size, so an axial tensor has a + 2b along its axis and a − b across it. At g = 2, 28.0 MHz splits a line by 1 mT. Vzz is the electric field gradient's principal value of largest size, and η is |Vxx − Vyy|/|Vzz|. In the methods other than HSE06, b and Vzz are from the principal values whose axes lie nearest to HSE06's. An atom's spin is the net spin, in electrons, of all the space that is nearer to it than to any other atom, so a vacancy's is shared among its neighbours. The parts by angular momentum are those within its PAW sphere, which misses much of a diffuse orbital and can take in some of a neighbour's. Places are in Å from the defect's middle. They and the axes are in the Cartesian frame of the primitive cell below. A small v is a vacancy.", "structure_in_HSE06": {"in_words": "One F lies on a 3-fold site of O, with 1 Si at 1.66 Å, 1 Y at 2.30 Å and 1 Hf at 2.51 Å. One Y lies on an 8-fold site of Hf, with 7 O at 2.16 to 2.45 Å and 1 F at 2.30 Å. Those two atoms are 2.30 Å apart.", "atoms_as_element_x_y_z_spin": ["F 0.00 -1.12 -0.26 0.00", "Y 0.00 1.12 0.26 -0.01", "Si 0.00 -2.44 -1.26 0.00", "O 0.00 3.27 -0.02 0.00", "O 2.14 1.07 0.74 0.03", "O -2.15 1.06 0.74 0.03", "O -1.25 1.03 -1.68 0.00", "O 1.25 1.03 -1.68 0.00", "O 0.00 -3.49 -0.05 0.00", "O 0.00 -0.26 2.23 0.02", "O 0.00 2.28 2.41 0.71", "Hf 0.00 -2.36 1.92 0.00", "O -1.22 -2.30 -2.27 0.00", "O 1.23 -2.31 -2.27 0.00", "O 2.03 -2.23 1.39 0.00", "O -2.03 -2.23 1.39 0.00"]}, "spin_on_all_atoms_by_element": {"HSE06": {"F": 0.0, "Hf": -0.01, "O": 1.04, "Si": -0.02, "Y": -0.01}, "DD-PBE0": {"F": 0.0, "Hf": -0.01, "O": 1.04, "Si": -0.02, "Y": -0.01}, "r²SCAN": {"F": 0.0, "Hf": -0.03, "O": 1.05, "Si": -0.03, "Y": 0.0}, "PBEsol": {"F": 0.0, "Hf": -0.02, "O": 1.04, "Si": -0.02, "Y": 0.0}}, "isotopes": {"⁸⁹Y": {"I": "1/2", "γ/2π_MHz/T": -2.095, "natural_abundance_percent": 100.0, "tests_on_radicals": {"with pure d spin": "none", "with s-like spin": {"all_electron_a_in_HSE06_MHz": -782, "VASP's_error_percent": {"HSE06": 3, "r²SCAN": 4, "PBEsol": 3}}, "VASP's_error_in_b_in_HSE06_percent": 8}}, "¹⁹F": {"I": "1/2", "γ/2π_MHz/T": 40.078, "natural_abundance_percent": 100.0, "tests_on_radicals": {"with s-like spin": {"all_electron_a_in_HSE06_MHz": 999, "VASP's_error_percent": {"HSE06": -1, "r²SCAN": 7, "PBEsol": 0}}, "with pure p spin": {"all_electron_a_in_HSE06_MHz": 153, "VASP's_error_percent": {"HSE06": 32, "r²SCAN": 205, "PBEsol": 59}}, "VASP's_error_in_b_in_HSE06_percent": 1}}, "¹⁷O": {"I": "5/2", "γ/2π_MHz/T": -5.774, "Q_barn": -0.0256, "natural_abundance_percent": 0.038, "tests_on_radicals": {"with s-like spin": {"all_electron_a_in_HSE06_MHz": -275, "VASP's_error_percent": {"HSE06": 3, "r²SCAN": 15, "PBEsol": 6}}, "with pure p spin": {"all_electron_a_in_HSE06_MHz": -58.8, "VASP's_error_percent": {"HSE06": 5, "r²SCAN": 69, "PBEsol": 19}}, "VASP's_error_in_b_in_HSE06_percent": 2}}, "²⁹Si": {"I": "1/2", "γ/2π_MHz/T": -8.465, "natural_abundance_percent": 4.6832, "tests_on_radicals": {"with s-like spin": {"all_electron_a_in_HSE06_MHz": -416, "VASP's_error_percent": {"HSE06": 1, "r²SCAN": -5, "PBEsol": 2}}, "with pure p spin": {"all_electron_a_in_HSE06_MHz": -145, "VASP's_error_percent": {"HSE06": 3, "r²SCAN": -15, "PBEsol": 8}}, "VASP's_error_in_b_in_HSE06_percent": -1}}, "¹⁷⁷Hf": {"I": "7/2", "γ/2π_MHz/T": 1.728, "Q_barn": 3.37, "natural_abundance_percent": 18.6, "tests_on_radicals": {"with pure d spin": "none", "with s-like spin": {"all_electron_a_in_HSE06_MHz": 511, "VASP's_error_percent": {"HSE06": 10, "r²SCAN": 10, "PBEsol": 12}}, "VASP's_error_in_b_in_HSE06_percent": -7}}}, "about_the_shells": "No symmetry was imposed on the runs. The approximate point group has those of the crystal's operations that keep the nearby atoms within 0.07 Å (0.2 Å in a flexible network, if its bonds match), and the main spins and their couplings within 15%, in HSE06 or on a mesh if one was run. Spins and tensors are averaged over it, since the supercell and its k-point often have less symmetry than the defect. Where they split like nuclei by more than that, the group found is too low. A shell is the nuclei of one element that lie about as far from the defect's middle and whose principal values match within about 5% of the largest, by symmetry or by chance. Its values are their mean, and its place, neighbours and axis are those of one of them. Only the defect's own atoms, those with the most spin and the most strongly coupled are given, and none that lies nearly as close to the defect's image in the next cell. The values are for one frozen structure, whose spin can be gathered on fewer atoms than ESR finds. A real centre that hops or tunnels between like distortions shows their average, and one on another of the host's sites may differ.", "approximate_point_group": "Cs", "shells": [{"nucleus": "⁸⁹Y", "count": 1, "role": "the defect's own", "place_Å": "0.00 1.12 0.26", "from_the_nearest_atom_with_the_most_spin_Å": 2.45, "neighbours": "7 O at 2.16 to 2.45 Å and 1 F at 2.30 Å", "spin_on_each_atom": {"HSE06": -0.005, "DD-PBE0": -0.005, "r²SCAN": -0.004, "PBEsol": -0.003}, "spin_in_its_sphere_in_HSE06": {"s": -0.001, "p": -0.003, "d": -0.006}, "isotropic_a_MHz": {"HSE06": 3.03, "DD-PBE0": 3.02, "r²SCAN": 2.46, "PBEsol": 1.83}, "axial_b_MHz": {"HSE06": 0.07, "DD-PBE0": 0.06, "r²SCAN": 0.12, "PBEsol": 0.06}, "principal_values_in_HSE06_MHz": [3.17, 2.97, 2.95], "axis_of_b_in_HSE06": "0.00 0.53 0.85"}, {"nucleus": "¹⁹F", "count": 1, "role": "the defect's own", "place_Å": "0.00 -1.12 -0.26", "from_the_nearest_atom_with_the_most_spin_Å": 4.33, "neighbours": "1 Si at 1.66 Å, 1 Y at 2.30 Å and 1 Hf at 2.51 Å", "spin_on_each_atom": {"HSE06": 0.0, "DD-PBE0": 0.0, "r²SCAN": 0.0, "PBEsol": 0.0}, "isotropic_a_MHz": {"HSE06": -0.47, "DD-PBE0": -0.44, "r²SCAN": -0.94, "PBEsol": -0.8}, "core's_part_of_a_in_HSE06_MHz": 0.08, "axial_b_MHz": {"HSE06": 0.79, "DD-PBE0": 0.81, "r²SCAN": 0.56, "PBEsol": 0.41}, "principal_values_in_HSE06_MHz": [-1.34, -1.19, 1.11], "axis_of_b_in_HSE06": "0.00 0.75 0.67"}, {"nucleus": "¹⁷O", "count": 1, "role": "the one with the most spin in HSE06", "place_Å": "0.00 2.28 2.41", "neighbours": "1 Si at 1.69 Å, 1 Hf at 2.27 Å and 1 Y at 2.45 Å", "spin_on_each_atom": {"HSE06": 0.711, "DD-PBE0": 0.745, "r²SCAN": 0.441, "PBEsol": 0.329}, "spin_in_its_sphere_in_HSE06": {"s": 0.011, "p": 0.576}, "isotropic_a_MHz": {"HSE06": -45.2, "DD-PBE0": -47.4, "r²SCAN": -51.7, "PBEsol": -12.6}, "core's_part_of_a_in_HSE06_MHz": 91.3, "axial_b_MHz": {"HSE06": -109, "DD-PBE0": -114, "r²SCAN": -67.6, "PBEsol": -48.6}, "principal_values_in_HSE06_MHz": [-262, 63.8, 63.2], "axis_of_b_in_HSE06": "1.00 0.00 0.00", "quadrupole_coupling_eQVzz/h_MHz": {"HSE06": -11.8, "DD-PBE0": -12.5, "r²SCAN": -6.16, "PBEsol": -3.66}, "η_in_HSE06": 0.63}, {"nucleus": "²⁹Si", "count": 1, "place_Å": "0.00 0.88 3.36", "from_the_nearest_atom_with_the_most_spin_Å": 1.69, "neighbours": "4 O at 1.60 to 1.69 Å", "spin_on_each_atom": {"HSE06": -0.016, "DD-PBE0": -0.015, "r²SCAN": -0.013, "PBEsol": -0.007}, "spin_in_its_sphere_in_HSE06": {"s": -0.003, "p": -0.01, "d": -0.004}, "isotropic_a_MHz": {"HSE06": 27.8, "DD-PBE0": 28.3, "r²SCAN": 22.4, "PBEsol": 15.8}, "axial_b_MHz": {"HSE06": 1.04, "DD-PBE0": 1.08, "r²SCAN": 0.58, "PBEsol": 0.34}, "principal_values_in_HSE06_MHz": [29.8, 27.7, 25.8]}, {"nucleus": "¹⁷O", "count": 2, "place_Å": "-1.24 0.98 4.38", "from_the_nearest_atom_with_the_most_spin_Å": 2.66, "neighbours": "1 Si at 1.60 Å and 2 Hf at 2.14 to 2.30 Å", "spin_on_each_atom": {"HSE06": 0.059, "DD-PBE0": 0.054, "r²SCAN": 0.063, "PBEsol": 0.058}, "spin_in_its_sphere_in_HSE06": {"s": 0.001, "p": 0.053}, "isotropic_a_MHz": {"HSE06": -3.41, "DD-PBE0": -3.31, "r²SCAN": -6.07, "PBEsol": -1.53}, "core's_part_of_a_in_HSE06_MHz": 8.66, "axial_b_MHz": {"HSE06": -10.5, "DD-PBE0": -9.89, "r²SCAN": -10.6, "PBEsol": -9.2}, "principal_values_in_HSE06_MHz": [-24.4, 7.19, 6.96], "axis_of_b_in_HSE06": "-0.02 0.82 -0.57", "quadrupole_coupling_eQVzz/h_MHz": {"HSE06": -2.51, "DD-PBE0": -2.58, "r²SCAN": -2.07, "PBEsol": -2.0}, "η_in_HSE06": 0.92}, {"nucleus": "¹⁷O", "count": 2, "place_Å": "1.21 4.34 3.70", "from_the_nearest_atom_with_the_most_spin_Å": 2.72, "neighbours": "1 Si at 1.63 Å and 2 Hf at 2.13 to 2.25 Å", "spin_on_each_atom": {"HSE06": 0.037, "DD-PBE0": 0.034, "r²SCAN": 0.048, "PBEsol": 0.044}, "spin_in_its_sphere_in_HSE06": {"s": 0.001, "p": 0.034}, "isotropic_a_MHz": {"HSE06": -4.62, "DD-PBE0": -4.57, "r²SCAN": -6.22, "PBEsol": -2.44}, "core's_part_of_a_in_HSE06_MHz": 5.56, "axial_b_MHz": {"HSE06": -6.84, "DD-PBE0": -6.23, "r²SCAN": -8.09, "PBEsol": -7.15}, "principal_values_in_HSE06_MHz": [-18.3, 2.33, 2.11], "axis_of_b_in_HSE06": "0.27 0.88 0.39", "quadrupole_coupling_eQVzz/h_MHz": {"HSE06": -2.49, "DD-PBE0": -2.52, "r²SCAN": -2.33, "PBEsol": -2.32}, "η_in_HSE06": 0.77}, {"nucleus": "¹⁷O", "count": 2, "place_Å": "2.14 1.07 0.74", "from_the_nearest_atom_with_the_most_spin_Å": 2.98, "neighbours": "1 Si at 1.61 Å, 1 Y at 2.20 Å and 1 Hf at 2.23 Å", "spin_on_each_atom": {"HSE06": 0.026, "DD-PBE0": 0.024, "r²SCAN": 0.037, "PBEsol": 0.035}, "spin_in_its_sphere_in_HSE06": {"s": 0.001, "p": 0.025}, "isotropic_a_MHz": {"HSE06": -3.47, "DD-PBE0": -3.42, "r²SCAN": -4.8, "PBEsol": -1.89}, "core's_part_of_a_in_HSE06_MHz": 3.87, "axial_b_MHz": {"HSE06": -4.84, "DD-PBE0": -4.46, "r²SCAN": -6.16, "PBEsol": -5.47}, "principal_values_in_HSE06_MHz": [-13.2, 1.45, 1.29], "axis_of_b_in_HSE06": "-0.59 0.67 0.45", "quadrupole_coupling_eQVzz/h_MHz": {"HSE06": -2.42, "DD-PBE0": -2.45, "r²SCAN": -2.22, "PBEsol": -2.19}, "η_in_HSE06": 0.91}, {"nucleus": "¹⁷⁷Hf", "count": 1, "place_Å": "0.00 4.47 1.80", "from_the_nearest_atom_with_the_most_spin_Å": 2.27, "neighbours": "8 O at 2.04 to 2.27 Å", "spin_on_each_atom": {"HSE06": -0.009, "DD-PBE0": -0.009, "r²SCAN": -0.007, "PBEsol": -0.005}, "spin_in_its_sphere_in_HSE06": {"p": -0.001, "d": -0.008}, "isotropic_a_MHz": {"HSE06": -10.1, "DD-PBE0": -10.3, "r²SCAN": -7.95, "PBEsol": -6.01}, "axial_b_MHz": {"HSE06": -0.54, "DD-PBE0": -0.57, "r²SCAN": -0.37, "PBEsol": -0.23}, "principal_values_in_HSE06_MHz": [-11.2, -9.79, -9.39], "axis_of_b_in_HSE06": "0.00 0.96 -0.29"}], "agreement_between_methods": {"about": "Each is against HSE06. The overlap is 1 − Σ|s − s′|/Σ(|s| + |s′|) over all atoms, and is 1 where their spins are the same. The counts and the mean are over the shells above that have a principal value of 5 MHz or more in HSE06, and the mean is of the changes' sizes, in the principal value whose axis lies nearest to that of HSE06's largest. DD-PBE0 has nearly HSE06's share of exact exchange in this host, so their agreement is little test.", "DD-PBE0": {"overlap_of_the_atoms'_spins": 0.97, "shells_with_the_same_sign_of_a": "6 of 6", "same_strongest_shell": true, "mean_change_in_the_largest_principal_value_percent": 5}, "r²SCAN": {"overlap_of_the_atoms'_spins": 0.73, "shells_with_the_same_sign_of_a": "6 of 6", "same_strongest_shell": true, "mean_change_in_the_largest_principal_value_percent": 23}, "PBEsol": {"overlap_of_the_atoms'_spins": 0.63, "shells_with_the_same_sign_of_a": "6 of 6", "same_strongest_shell": true, "mean_change_in_the_largest_principal_value_percent": 29}}, "host_crystal": {"space_group": "I4_1/amd", "primitive_cell_Å": ["3.2906 3.2906 2.9854", "-3.2906 -3.2906 2.9854", "3.2906 -3.2906 -2.9854"], "supercell_matrix": [[3, 1, 1], [-1, 0, 2], [-2, -3, -2]], "nearest_image_Å": 13.7}, "run_times": ["a rough start in PBEsol or PBEsol+U, an HSE06 relaxation, and the couplings in HSE06 and then in the three other methods, in VASP (180 atoms): 18,686 s on 16 vCPUs (AMD EPYC)."]}